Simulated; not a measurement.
{"property": "core-level binding energies and their shifts (XPS)", "surface": "amorphous Si₃N₄ with 4.3 NH₂ and 4.3 NH per nm²", "species": "C2H4 (ethylene), after a reaction on the surface. 1 of its C is bonded to 1 Si of the surface; 1 of its C is bonded to 1 N of the surface. It has gone into one of the slab's bonds. Within the slab 1 Si–N bond opened.", "structure_from": "r²SCAN+rVV10 in our DFT code relaxed it, after a search with a learned potential. That search was for the whole adsorbate and met this product on the way, so other products may lie lower, and the barrier to it wasn't calculated. In that functional it lies at -0.56 eV from the clean slab and the free adsorbate.", "slab": "The slab was cut from a glass that learned NEP potentials quenched from the melt, and that r²SCAN+rVV10 relaxed to zero stress. Its lower part is held, and the cut bonds there are capped with H. The learned PET-MAD-S 1.6 annealed both the glass and the slab's top, and r²SCAN+rVV10 then chose among several forms. Here its cell has 31 Si, 46 N, 32 H and 2 C in all, on 1.16 nm², which makes 0.86 of the added species per nm². This is one patch of 1.2 nm² of one glass, whose sites differ from each other and from other patches'. Its top has tetrahedra that share an edge, which may be unusually reactive. The clean face is metastable, as a rearranged form of a slab of 105 atoms lies about 2.9 eV lower in r²SCAN+rVV10.", "definition": "A binding energy is the energy that takes one electron out of that atom's core shell, with the other electrons relaxed and the nuclei held, as in the main line of an X-ray photoelectron spectrum (XPS). It counts from the clean face's vacuum level, with the substrate's own lines held where they are on the clean face, as spectra are aligned in practice. A measured spectrum counts from the sample's Fermi level, and so lies several eV lower, so it's the distances between the lines here, the substrate's included, that compare with one. A shift is this line less the other, so that a positive one is a higher binding energy. Its initial-state part is the change in the depth of the shell's Kohn–Sham level without a hole, and its final-state part is the rest, which is negative where the hole is better screened. Satellites, multiplets and vibrations are left out.", "method": "Plane-wave PAW DFT in VASP 6.6.1, in r²SCAN, HSE06 and PBEsol, all on that one structure, with a cutoff of 450 eV, real-space projectors, Gaussian smearing of 0.05 eV, the Γ point, and the Coulomb kernel cut off across the vacuum. The PAW files are Si_GW, N_GW, H and C. Each energy is the difference of two self-consistent total energies, with and without the hole (ΔSCF). The hole is spherical and has no spin, and the rest of the core is frozen. The runs have no spin. The electron leaves the slab. Our own classical correction turns the thin slab, with a hole in every cell, into a thick solid with one hole. It treats the hole as a charge in a layered dielectric (after Komsa and Pasquarello, Phys. Rev. Lett. 110, 095505, 2013), whose permittivity is the slab's own answer to a field in r²SCAN. With a hole the bands' fillings are held, with few or no empty bands, so VASP's warnings of too few bands and of their order are expected. The energy is minimised until a step gains under 3 meV, or for at most 16 steps (twice, if those still gain over 30), in PBEsol from the ground state's orbitals, and then in each other functional from the last one's. That aims at the state which grows out of the ground state, though where the hole pulls an empty level down, electrons can drift into it. Charges are Bader's, from critic2, and count the hole's own. They're only a rough guide to a shift, since a hole makes its atom's basin swell, and the border between two atoms of one element moves easily. So a species' gain of Bader electrons overstates what the hole draws from the slab, most of all where its atom is bonded to the surface. A bond here is a distance within about 0.4 Å of the sum of two covalent radii.", "scale": "The calculation gives only differences, so each functional is made to match one measured line of each element, which no shift depends on: C 1s at 290.84 eV in CH4 gas (as given by Wang and Chong, 2025); N 1s at 405.52 eV in NH3 gas (as given by Jana and Herbert, 2023); Si 2p3/2 at 107.1 eV in SiH4 gas (our estimate from the 107.3 eV that Ozaki et al., 2016 give for Si 2p, which we take for the doublet's centre).", "known_errors": "Our lab check was on OH, water and small molecules on oxides, half of them on TiO₂. r²SCAN missed 14 measured shifts between two lines of one element in one sample by 0.30 eV on average, or 11% of their mean size (HSE06 by 0.31 eV and PBEsol by 0.29 eV), and by 1.1 at most, and had the right sign in 14 of the 14 of 0.2 eV or more. It missed 4 distances between lines of unlike elements by 0.34 eV on average, or 0.16% (HSE06 by 0.26 eV and PBEsol by 0.53 eV), and by 0.5 at most. That met our own marks. It had no case like this one, with such a species on this sort of substrate, so these values' errors may be larger. On the molecules by which we chose the PAW files, r²SCAN's shifts differed on average from those of all-electron PySCF, whose whole core relaxes, by 0.05 eV for C (1%; 10 molecules; 0.03 eV in the final-state part alone), 0.04 eV for N (1%; 8 molecules; 0.02 eV in the final-state part alone) and 0.18 eV for Si (7%; 6 molecules; 0.11 eV in the final-state part alone). In tests on a few insulators and semiconductors, a line moved by 0.03 eV on average and 0.16 at most with the holes twice as far apart, at the same coverage (21 holes, in PBEsol); by 0.03 eV on average and 0.10 at most with a thicker slab (9 holes, in PBEsol); by 0.01 eV on average and 0.08 at most with a finer k-mesh (15 holes, in PBEsol); by 0.03 eV on average and 0.13 at most with a cutoff of 600 eV and exact projectors (9 holes, in r²SCAN). Between our thin slabs of one compound, the distance of the substrate's own lines from each other varies by up to about 0.4 eV (0.7 in SrTiO₃). No shift of a surface species from a free molecule was checked against measurements, and such a one also has the error of the face's vacuum level. The lines are for this coverage, and include the field of the species in the other cells. In three PBEsol tests outside metals, a quarter of the coverage moved a line by 0.14 to 0.37 eV, or 14 to 27% of the species' change to the vacuum level. A line also depends on its structure: bonds 0.02 Å shorter moved one molecule's Hf 4f by 0.22 eV.", "substrate": {"about": "Its own lines are of a hole on one atom near the clean slab's middle, which is only 5 Å under its outermost atoms, moved by their initial-state shifts to the mean of that element's atoms there.", "binding_energy_eV": {"Si 2p3/2": {"r²SCAN": 105.23, "HSE06": 105.27, "PBEsol": 105.11}, "N 1s": {"r²SCAN": 401.02, "HSE06": 401.07, "PBEsol": 401.17}}, "standard_deviation_of_those_atoms'_levels_in_r²SCAN_eV": {"Si": 0.29, "N": 0.36}, "electronic_permittivity_in_the_slab's_middle_in_r²SCAN": 4.1, "change_of_the_vacuum_level_from_the_clean_face's_in_r²SCAN_eV": -0.05}, "lines": [{"line": "C 1s", "atom": "C1", "which_is": "C in C2H4, bonded to 2 H and C, and to N of the surface", "atoms_like_it_with_itself": 1, "bond_lengths_ang": {"H": [1.08, 1.09], "C": [1.52], "surface N": [1.49]}, "height_over_the_clean_face's_outermost_heavy_atom_ang": -1.1, "binding_energy_eV": {"r²SCAN": 289.04, "HSE06": 289.09, "PBEsol": 289.03}, "shifts": [{"from": "free C2H4's C bonded to 2 H and C", "eV": {"r²SCAN": -1.79, "HSE06": -1.76, "PBEsol": -1.89}, "initial-state_part_in_r²SCAN_eV": -0.03, "final-state_part_in_r²SCAN_eV": -1.76}], "in_r²SCAN": {"bader_charge_without_and_with_the_hole_e": [0.33, -0.79], "species'_gain_of_bader_electrons_with_the_hole": 0.73, "correction_for_the_hole's_images_already_included_eV": 2.31}}, {"line": "C 1s", "atom": "C2", "which_is": "C in C2H4, bonded to 2 H and C, and to Si of the surface", "atoms_like_it_with_itself": 1, "bond_lengths_ang": {"H": [1.09, 1.1], "C": [1.52], "surface Si": [1.85]}, "height_over_the_clean_face's_outermost_heavy_atom_ang": -0.2, "binding_energy_eV": {"r²SCAN": 287.92, "HSE06": 287.97, "PBEsol": 288.0}, "shifts": [{"from": "free C2H4's C bonded to 2 H and C", "eV": {"r²SCAN": -2.91, "HSE06": -2.88, "PBEsol": -2.93}, "initial-state_part_in_r²SCAN_eV": -1.19, "final-state_part_in_r²SCAN_eV": -1.72}], "in_r²SCAN": {"bader_charge_without_and_with_the_hole_e": [-0.7, -1.4], "species'_gain_of_bader_electrons_with_the_hole": 0.38, "correction_for_the_hole's_images_already_included_eV": 2.44}}, {"line": "N 1s", "atom": "N3", "which_is": "surface N bonded to 2 Si, and to C of the species", "atoms_like_it_with_itself": 1, "bond_lengths_ang": {"Si": [1.72, 1.75], "species C": [1.49]}, "height_over_the_clean_face's_outermost_heavy_atom_ang": -2.5, "binding_energy_eV": {"r²SCAN": 401.3, "HSE06": 401.34, "PBEsol": 401.45}, "shifts": [{"from": "the substrate's own line", "eV": {"r²SCAN": 0.28, "HSE06": 0.26, "PBEsol": 0.29}, "initial-state_part_in_r²SCAN_eV": 0.25, "final-state_part_in_r²SCAN_eV": 0.03}], "in_r²SCAN": {"bader_charge_without_and_with_the_hole_e": [-1.91, -1.52], "correction_for_the_hole's_images_already_included_eV": 2.2}}, {"line": "Si 2p3/2", "atom": "Si4", "which_is": "surface Si bonded to 3 N, and to C of the species", "atoms_like_it_with_itself": 1, "bond_lengths_ang": {"N": [1.75, 1.75, 1.77], "species C": [1.85]}, "height_over_the_clean_face's_outermost_heavy_atom_ang": -0.9, "binding_energy_eV": {"r²SCAN": 105.28, "HSE06": 105.31, "PBEsol": 105.19}, "shifts": [{"from": "the substrate's own line", "eV": {"r²SCAN": 0.05, "HSE06": 0.05, "PBEsol": 0.08}, "initial-state_part_in_r²SCAN_eV": -0.19, "final-state_part_in_r²SCAN_eV": 0.24}], "in_r²SCAN": {"bader_charge_without_and_with_the_hole_e": [3.0, 2.69], "correction_for_the_hole's_images_already_included_eV": 2.35}}], "agreement_of_the_functionals": {"shifts_whose_sign_they_agree_on": 3, "shifts_whose_sign_they_disagree_on": 0, "other_shifts_within_0.1_eV_of_zero_in_one_or_more": 1, "their_mean_span": "0.06 eV, or 5% of the shifts' mean size"}, "clean_face's_top_atoms'_binding_energies_in_r²SCAN_eV": ["N bonded to 2 H and Si, 1.0 Å deep: 402.50", "Si bonded to 4 N, 2.6 Å deep: 105.38", "N bonded to H and 2 Si, 2.2 Å deep: 401.38", "N bonded to 3 Si, 3.2 Å deep: 400.43", "N bonded to 3 Si, 3.0 Å deep: 401.13"], "structure": {"about": "In Å, with z along the outward normal. The atoms with lines are numbered, and the rest of the species and the slab's nearest atoms follow.", "cell_ang": [[10.728, 0.0, 0.0], [0.593, 10.854, 0.0], [0.0, 0.0, 20.0]], "atoms": ["C1 0.00 0.00 0.00", "C2 1.10 0.54 0.91", "N3 0.00 0.51 -1.40", "Si4 2.80 0.57 0.19", "H 1.14 -0.10 1.80", "H 0.88 1.55 1.26", "H -0.97 0.20 0.46", "H 0.08 -1.08 0.00", "Si -0.81 2.03 -1.48", "Si 0.36 -0.55 -2.75", "N 3.27 -1.04 -0.28", "N 3.97 1.05 1.40", "N 2.94 1.78 -1.10", "H -1.72 2.04 0.73", "H -0.36 2.97 0.57", "N 1.01 -3.04 0.17", "H -2.80 -1.01 0.00", "N 1.02 -1.93 -1.98", "H 3.73 1.89 1.90", "H 4.19 0.33 2.08", "N -2.79 -0.52 -0.88", "Si 0.00 -3.15 -1.28", "N -1.20 2.64 0.10", "Si 2.26 -2.34 -0.85", "N 1.88 3.91 0.28", "N 0.42 3.23 -1.96", "N -2.43 1.67 -2.27", "N -1.69 -2.87 -1.32", "N -1.03 -1.27 -3.42", "N 1.14 0.30 -4.08", "Si 4.31 1.55 -2.15", "Si 4.53 -1.09 -1.52"]}, "run_times": ["the ground state of a slab in VASP, in PBEsol and then r²SCAN and then HSE06, with its answer to a field (111 atoms): 723 s on 16 vCPUs (Intel Xeon).", "a core hole of a slab in VASP, in PBEsol and then r²SCAN and then HSE06, 4 runs (111 atoms): 225 to 405 s each on 16 vCPUs (AMD EPYC, Intel Xeon)."]}